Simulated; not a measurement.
{"formula": "Ba2CaCuCr2F14", "space_group": "C2/c", "property": "band gap and magnetic moments under pressure", "method": {"name": "r²SCAN+U (U = 1 eV on Cr), from cells of slightly less and more volume with the shape and atoms relaxed, at 0 K", "program": "dft", "known_error": "In our tests of r²SCAN on nine mostly stiff crystals without moments, the gap's dE/d ln V was on average 1.0 eV from the measured one and its dE/dP 7 meV per GPa, though a soft crystal's error per GPa can be many times that, and those tests say nothing of a magnet's slopes."}, "notes": ["The remaining notes are on the crystal's structure and ground state.", "r²SCAN+U can choose the wrong magnetic order, or give one to a crystal that really has none."], "caution": "The crystal's structure or ground state is in some doubt; see the notes after the results.", "structure": {"cell": {"a": 13.793, "b": 5.328, "c": 14.72, "beta": 91.5}, "sites": [["Ba", "8f", 0.1898, 0.4345, 0.1207], ["Ca", "4e", 0, 0.9203, 0.25], ["Cu", "4a", 0, 0, 0], ["Cr", "8f", 0.121, 0.4784, 0.3757], ["F", "8f", 0.0088, 0.4303, 0.6555], ["F", "8f", 0.0541, 0.0619, 0.1155], ["F", "8f", 0.0855, 0.2912, 0.4815], ["F", "8f", 0.1224, 0.2016, 0.2932], ["F", "8f", 0.134, 0.2335, 0.9535], ["F", "8f", 0.1596, 0.3054, 0.778], ["F", "8f", 0.2475, 0.0842, 0.5938]], "relaxed_in": "r²SCAN+U (U = 1 eV on Cr)", "starting_structure": "a measured one from the Crystallography Open Database"}, "values": {"gap_slope_with_pressure_meV_per_GPa": -35.5, "gap_slope_with_log_volume_eV": 2.16, "least_direct_gap_slope_with_log_volume_eV": 2.25, "log_moment_slope_with_log_volume": 0.04, "hydrostatic_bulk_modulus_GPa": 60.9}, "ground_state": {"method": "r²SCAN+U", "program": "dft", "energy_above_hull_meV_per_atom": 0, "band_gap_eV": 1.67, "magnetic_order": "ferrimagnetic", "kind_of_order_is_decided_in_this_method": false}, "notes_on_the_results": {"notes": ["With 2% less and more volume (steps of 0.02 in ln V), and the shape and atoms relaxed, in the same magnetic order, the pressure changes by +1.31 and −1.13 GPa, which is a bulk modulus of 60.9 GPa. Each 1% of volume changes a by 0.40%, b by 0.27% and c by 0.33%, and the angles too.", "The r²SCAN+U gap changes by −42 meV when squeezed and by +45 meV when stretched, so dE/d ln V is 2.16 eV and dE/dP is −35.5 meV per GPa.", "The least direct gap changes by −43 meV when squeezed and by +47 meV when stretched, so its dE/d ln V is 2.25 eV and its dE/dP is −36.9 meV per GPa.", "The integral of the spin density's size, which is 0.36 μB per atom, changes by −0.08% when squeezed and by +0.08% when stretched, so d ln m/d ln V is 0.04. The net moment doesn't change.", "The remaining notes are on the crystal's structure and ground state.", "The magnetic order is undecided, since the lowest states are too close to rank with confidence.", "The crystal has moments on Cu, which has no U, and in our tests on such compounds the gap in r²SCAN+U was typically a third of HSE06's."]}, "run_times": {"this_property": ["r²SCAN+U relaxation in a fixed cell, 7 runs (40 atoms, 80 k-points, spin-polarised): from 97 s (3 steps) to 3.1 min (5 steps) on 16 vCPUs (AMD EPYC), summing to 17 min.", "r²SCAN+U single point with band energies, 3 runs (40 atoms, 80 k-points, bands at 36 k-points, spin-polarised): 68 to 74 s each on 16 vCPUs (AMD EPYC), summing to 3.5 min.", "Together these used 5.5 vCPU-hours."]}}